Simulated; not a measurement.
{"material": "Al0.67Sc0.33N with Y on 16.7% of the cation sites, as a (0001) film at +3% biaxial strain", "series": ["Wurtzites with 8 Y on cation sites, in a cell of 48 formula units, as a film at +3% strain: the host changes", "Al0.67Sc0.33N with 8 X on cation sites, in a cell of 48 formula units, as a film at +3% strain: the element X changes", "Al0.67Sc0.33N with n Y on cation sites, in a cell of 48 formula units, as a film at +3% strain: the number n changes", "Al0.67Sc0.33N with 8 Y on cation sites, in a cell of 48 formula units, as a film: the strain changes"], "method": "Plane-wave PAW DFT in our DFT code, with static nuclei, in a neutral periodic cell of 48 formula units, Al24Sc16Y8N48. Structures were searched with the learned potential PET-MAD, which also proposed the steps, and relaxed on r²SCAN+rVV10's forces at the k-point (¼, ¼, ¼). Values in r²SCAN, PBEsol and LDA are each relaxed again in that functional, on its own lattice, and HSE06's are single points on the r²SCAN+rVV10 structures. Energies, gaps and charges are taken on four k-points that include Γ, after a search for lower electronic states, which also tries spin in the main method, and in the others if the gap is narrow. A gap is between the last filled and the first empty level there, a defect's included. The smooth cutoff is centred at 570 eV, or 510 eV in HSE06. The film is a bulk cell with no surfaces, whose plane is held at this strain from the same composition's stress-free wurtzite phase (positive is tensile). Its height is free. The cations are in one fixed quasi-random arrangement. Coordinations are Hoppe's effective ones, with their weighted bond lengths. The layered structure is the wurtzite's own cell, relaxed with each column's mean buckling held at zero, so it needn't be a minimum. Two cells' levels are lined up by the mean electrostatic potential at their N atoms. There is no vibrational, surface or interface energy.", "known_errors": ["The checks against measurements give mean differences, for r²SCAN+rVV10 unless another method is named. Our marks were set beforehand. A value's is in brackets, and changes between compositions or stresses have to be within 50% of their size, with 80% going the right way.", "The lattice constant a, against AlScN and GaScN films: 0.8% off on 13 values (mark 1%); the changes are 31% off; 9 of 9 go the right way. This met our marks.", "The ratio c/a, against AlScN, AlBN, GaScN and ZnMgO films: 0.9% off on 20 values (mark 1.5%); the changes are 33% off; 12 of 12 go the right way. This met our marks.", "The HSE06 gap, against AlScN, AlBN, AlYN and ZnMgO films: 12% off on 13 values (mark 10%); the changes are 39% off; 7 of 8 go the right way. This missed our marks.", "The dopant's share past which rock salt is lower than wurtzite, against where it first appears in films: 33% off on 4 values (mark 25%). This missed our marks. It's 49% against 35 to 40% in AlScN, 37% against 58% in ZnMgO, and 19% against 30% in AlCrN.", "Other dopants weren't checked, nor the effects of vacancies or strain.", "VASP's r²SCAN+rVV10 differs by 1% on 7 energies (of 339 meV per formula unit on average).", "In undoped crystals, on 33 energies (of 350 meV per formula unit on average), the differences from the RPA are 3% for r²SCAN+rVV10, 5% for r²SCAN, 9% for PBEsol, 6% for LDA and 4% for HSE06.", "A doped cell's stress-free phases are searched twice, the second time harder. So a lower form may remain.", "Another quasi-random arrangement of the dopants changed 36 energies between phases by 5% on average, and 27 meV per formula unit at most."], "energy_over_the_wurtzite_phase_meV_per_formula_unit": {"layered hexagonal (held flat)": {"r²SCAN+rVV10": 65.9, "r²SCAN": 75.6, "PBEsol": 38.1, "LDA": 33.2, "HSE06": 64.1, "methods_agree_on_the_sign": "yes"}}, "lowest_of_these": {"r²SCAN+rVV10": "wurtzite", "r²SCAN": "wurtzite", "PBEsol": "wurtzite", "LDA": "wurtzite", "HSE06": "wurtzite"}, "changes": {"from": "Al0.67Sc0.33N with Y on 16.7% of the cation sites, as a (0001) film at 0% biaxial strain", "the layered hexagonal (held flat) phase's energy over the wurtzite phase's, in meV per formula unit": {"r²SCAN+rVV10": -109.0, "r²SCAN": -112.2, "PBEsol": -94.1, "LDA": -90.7, "HSE06": -108.2, "methods_agree_on_the_sign": "yes"}, "the wurtzite phase's gap, in eV": {"r²SCAN+rVV10": -0.81, "r²SCAN": -0.74, "PBEsol": -0.98, "LDA": -1.0, "HSE06": -0.89, "methods_agree_on_the_sign": "yes"}, "the wurtzite phase's last filled and first empty levels, in eV": {"HSE06": [0.54, -0.34]}}, "phases": {"wurtzite": {"search": "PET-MAD relaxed 17 starts, of which 17 kept this phase, and r²SCAN+rVV10 refined 1.", "r²SCAN+rVV10": {"a_A": 3.506, "c_A": 4.767, "c_over_a": 1.36, "mean_u": 0.4342, "least_and_most_buckling_of_a_column_A": [0.07, 0.5], "volume_per_cation_site_A3": 25.38, "by_element": {"Al": {"coordination": 3.9, "bond_A": 1.942, "bader_charge_e": 2.48}, "Sc": {"coordination": 4.3, "bond_A": 2.14, "bader_charge_e": 1.89}, "Y": {"coordination": 4.5, "bond_A": 2.273, "bader_charge_e": 1.98}, "N": {"coordination": 3.7, "bond_A": 2.028, "bader_charge_e": -2.2}}, "mean_stress_in_the_plane_GPa": 5.6}, "r²SCAN": {"a_A": 3.506, "c_A": 4.801}, "PBEsol": {"a_A": 3.515, "c_A": 4.685}, "LDA": {"a_A": 3.494, "c_A": 4.614}, "gap_eV": {"r²SCAN+rVV10": 2.31, "r²SCAN": 2.43, "PBEsol": 1.66, "LDA": 1.53, "HSE06": 3.08}}, "layered hexagonal (held flat)": {"r²SCAN+rVV10": {"a_A": 3.506, "c_A": 4.515, "c_over_a": 1.288, "mean_u": 0.5, "least_and_most_buckling_of_a_column_A": [0.0, 0.0], "volume_per_cation_site_A3": 24.03, "by_element": {"Al": {"coordination": 4.0, "bond_A": 1.962, "bader_charge_e": 2.49}, "Sc": {"coordination": 4.7, "bond_A": 2.128, "bader_charge_e": 1.88}, "Y": {"coordination": 4.8, "bond_A": 2.245, "bader_charge_e": 1.95}, "N": {"coordination": 4.1, "bond_A": 2.045, "bader_charge_e": -2.2}}, "mean_stress_in_the_plane_GPa": -3.2}, "r²SCAN": {"a_A": 3.506, "c_A": 4.532}, "PBEsol": {"a_A": 3.515, "c_A": 4.481}, "LDA": {"a_A": 3.494, "c_A": 4.435}, "gap_eV": {"r²SCAN+rVV10": 1.37, "r²SCAN": 1.39, "PBEsol": 0.97, "LDA": 0.9, "HSE06": 2.09}, "last_filled_and_first_empty_levels'_shifts_from_the_wurtzite_phase_eV": {"HSE06": [0.62, -0.37]}}}, "r²SCAN+rVV10_structure_of_the_wurtzite_phase": {"cell_A": [[10.519, 0.0, 0.0], [0.0, 12.146, 0.0], [0.0, 0.0, 9.535]], "fractional_positions": {"Al": "0.0016 0.0086 0.0091; 0.1665 0.2387 0.0138; 0.9895 0.1528 0.2518; 0.9943 0.0061 0.5086; 0.9968 0.1549 0.7620; 0.1594 0.9303 0.2589; 0.0038 0.5061 0.5119; 0.0012 0.6796 0.7670; 0.1574 0.9251 0.7570; 0.3469 0.1633 0.2603; 0.5055 0.4031 0.2707; 0.5159 0.2464 0.5090; 0.3413 0.4952 0.0218; 0.4964 0.7548 0.0107; 0.4994 0.9199 0.2531; 0.4920 0.7533 0.5033; 0.4927 0.9163 0.7638; 0.8408 0.2382 0.0106; 0.6670 0.1694 0.2486; 0.8314 0.2352 0.5027; 0.6754 0.1587 0.7657; 0.8365 0.9294 0.2524; 0.6652 0.4943 0.4939; 0.8430 0.9278 0.7671", "Sc": "0.1690 0.4091 0.2343; 0.0023 0.4932 0.9904; 0.1694 0.7643 0.9888; 0.1632 0.7608 0.5003; 0.3263 0.0014 0.0008; 0.4962 0.2493 0.9905; 0.3352 0.9932 0.4891; 0.3317 0.1591 0.7392; 0.4982 0.4104 0.7269; 0.3365 0.6783 0.2387; 0.3370 0.5067 0.4778; 0.3323 0.6722 0.7466; 0.6662 0.0018 0.9945; 0.8358 0.4014 0.2518; 0.8303 0.7669 0.9940; 0.6554 0.6705 0.2439", "Y": "0.1586 0.2395 0.4795; 0.1752 0.4141 0.7455; 0.0018 0.6698 0.2330; 0.6652 0.0084 0.4956; 0.8389 0.3995 0.7323; 0.6607 0.4921 0.9970; 0.8345 0.7565 0.4941; 0.6604 0.6741 0.7415", "N": "0.9999 0.0008 0.2055; 0.1673 0.2280 0.2213; 0.9750 0.1540 0.4480; 0.1554 0.4256 0.4713; 0.9988 0.0012 0.7097; 0.1492 0.2310 0.7137; 0.0025 0.1655 0.9646; 0.1823 0.4062 0.9941; 0.9990 0.4887 0.2061; 0.1751 0.7775 0.2151; 0.0084 0.6571 0.4692; 0.1492 0.9340 0.4587; 0.0029 0.5242 0.7259; 0.1554 0.7643 0.7327; 0.9997 0.6721 0.9754; 0.1508 0.9334 0.9562; 0.3346 0.0046 0.2289; 0.5008 0.2479 0.2136; 0.3624 0.1665 0.4670; 0.5117 0.4038 0.4739; 0.3296 0.9876 0.7206; 0.5198 0.2333 0.7143; 0.3217 0.1691 0.9612; 0.4772 0.4147 0.9509; 0.3525 0.4923 0.2287; 0.4976 0.7683 0.2082; 0.3361 0.6808 0.4660; 0.4973 0.9018 0.4508; 0.3430 0.5100 0.6941; 0.4877 0.7700 0.7034; 0.3424 0.6589 0.9821; 0.4919 0.9066 0.9624; 0.6619 0.0062 0.2238; 0.8348 0.2287 0.2072; 0.6701 0.1889 0.4461; 0.8419 0.4127 0.4805; 0.6649 0.9959 0.7402; 0.8348 0.2133 0.7015; 0.6801 0.1721 0.9632; 0.8422 0.3927 0.9749; 0.6582 0.4868 0.2368; 0.8205 0.7713 0.2242; 0.6448 0.6575 0.4746; 0.8495 0.9318 0.4510; 0.6642 0.4940 0.7121; 0.8495 0.7693 0.7405; 0.6542 0.6791 0.9846; 0.8471 0.9366 0.9658"}}, "run_times": ["one phase's search with PET-MAD, and its r²SCAN+rVV10 relaxations in our DFT code, 2 runs (96 atoms): 206 to 239 s each on 8 vCPUs (AMD EPYC).", "one phase's r²SCAN+rVV10 relaxations in our DFT code as a clamped film, with starts and steps from PET-MAD (96 atoms): 236 s on 8 vCPUs (Intel Xeon).", "one route's r²SCAN+rVV10 relaxations and elastic bands in our DFT code, with starts and steps from PET-MAD (96 atoms): 757 s on 8 vCPUs (AMD EPYC 9755).", "r²SCAN+rVV10 single points in our DFT code, with a search for lower electronic states and Bader charges (96 atoms): 677 s on 8 vCPUs (AMD EPYC 9755).", "the phases, bands and saddle relaxed again in r²SCAN, in our DFT code, with steps from PET-MAD (96 atoms): 810 s on 8 vCPUs (AMD EPYC 9755).", "r²SCAN single points in our DFT code, with a search for lower electronic states (96 atoms): 219 s on 8 vCPUs (AMD EPYC 9755).", "the phases, bands and saddle relaxed again in PBEsol, in our DFT code, with steps from PET-MAD (96 atoms): 187 s on 8 vCPUs (AMD EPYC 9755).", "PBEsol single points in our DFT code, with a search for lower electronic states (96 atoms): 45 s on 8 vCPUs (AMD EPYC 9755).", "the phases, bands and saddle relaxed again in LDA, in our DFT code, with steps from PET-MAD (96 atoms): 223 s on 8 vCPUs (AMD EPYC 9755).", "LDA single points in our DFT code, with a search for lower electronic states (96 atoms): 41 s on 8 vCPUs (AMD EPYC 9755).", "HSE06 single points in our DFT code, with a search for lower electronic states (96 atoms): 63 s on one H100."]}